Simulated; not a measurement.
{"formula": "YCo2Al8", "space_group": "Pbam", "property": "Bader charges", "method": {"name": "r²SCAN, with Bader's analysis of the density", "program": "our DFT code", "known_error": "In our tests on over 100 crystals, our DFT code's and VASP's mean charges of an element differed by 0.01 e in the median, and by about 0.3 e at most, in perchlorates, where our DFT code's match a calculation with all the electrons."}, "notes": ["Sites are numbered by element in the order of the structure's list, and are given only where an element's atoms differ by 0.05 e or more.", "A Bader charge is not an oxidation state: in a salt it's usually smaller, and in an alloy it also counts how the atoms share the space.", "Our own script averages the atoms' charges, and gives any maximum of the density on a bond between two like atoms of a non-metal or metalloid to those atoms.", "Electrons between the atoms, as in an electride, count as an atom's unless the density has a maximum there."], "values": {"mean_charges_e": {"Y": 1.51, "Co": -4.56, "Al": 0.95}, "charges_of_unlike_sites_e": {"Co1": -4.23, "Co2": -4.89, "Al1": 1.28, "Al2": 1.73, "Al3": 1.29, "Al4": 1.47, "Al5": 0.5, "Al6": 0.7, "Al7": 0.59, "Al8": 0.82, "Al9": 0.75}, "mean_basin_volumes_Å3": {"Y": 16.3, "Co": 30.9, "Al": 11.9}}, "structure": {"cell": {"a": 12.339, "b": 14.251, "c": 3.935}, "sites": [["Y", "4g", 0.159, 0.1813, 0], ["Co", "4g", 0.0344, 0.5944, 0], ["Co", "4g", 0.1522, 0.9039, 0], ["Al", "2a", 0, 0, 0], ["Al", "2d", 0, 0.5, 0.5], ["Al", "4g", 0.0972, 0.7472, 0], ["Al", "4g", 0.1594, 0.4558, 0], ["Al", "4h", 0.0257, 0.868, 0.5], ["Al", "4h", 0.0467, 0.3201, 0.5], ["Al", "4h", 0.1601, 0.6212, 0.5], ["Al", "4h", 0.1684, 0.0086, 0.5], ["Al", "4h", 0.2362, 0.8269, 0.5]], "relaxed_in": "r²SCAN", "starting_structure": "a calculated one from the Alexandria database"}, "ground_state": {"method": "r²SCAN", "program": "our DFT code", "energy_above_hull_meV_per_atom": 0, "magnetic_order": "none"}, "run_times": {"this_property": ["Our DFT code, r²SCAN single point with Bader charges (44 atoms, 132 k-points): 92 s on 16 vCPUs (AMD EPYC)."]}}